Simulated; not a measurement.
{"formula": "GeTe", "space_group": "R3m", "property": "point defect", "of": {"defect": "In on Ge's site"}, "method": {"name": "HSE06 supercell at one k-point, with the atoms relaxed from where r²SCAN+rVV10 left them after a search in PBEsol, and corrected for its size, with r²SCAN+rVV10's changes of energy in a larger supercell of 100 atoms", "program": "VASP 6.6.1, with our DFT code for the band gap and the permittivities, our DFT code for the step to the valence-band top and the gap's change on relaxing, and pydefect 0.10.1 for the correction", "known_error": "Twenty donors' levels were 0.13 eV from measured ones on average, but the eight deeper than 0.1 eV were 0.3 off and the worst 1.2; those tests had no larger supercell and no relaxation in the hybrid. This method failed a later check on impurities in Ge, which was that check's only host with a gap under 1 eV. It missed 9 of 19 measured levels, and we allowed at most a fifth. With each missed one put at a band edge, it was off by 31% of the gap on average, and a guess of mid-gap by 24%. That leaves out 11 more, which it hadn't settled or hadn't been run for. Any check of this hybrid's levels against measurement, here or in the notes, used r²SCAN's step from the supercell's highest filled level to the valence-band top. None was repeated with the hybrid's own step, which is used here. That step is calculated in our DFT code, and is taken to be the same in VASP."}, "notes": ["Charges from +1 to −1 were calculated, in a supercell of 50 atoms whose images lie 10.8 Å apart. There, at one mean-value k-point, away from Γ, VASP relaxed 17 defect structures with PBEsol, and then, with r²SCAN+rVV10, the best at each charge that the defect held. A relaxation stops, often at its first step in the second functional, once it is predicted to gain under 4 meV more in the first or 8 meV in the second, and that gain is counted. One that runs out of steps may have up to 50 meV left. The size correction (after Kumagai and Oba) uses a static permittivity of 39 to 104 by axis.", "Only the nearest neighbours are listed, so longer bonds may be left out.", "The remaining notes are on the crystal's structure and ground state.", "A real form can lie above another if it is made at high pressure or temperature. DFT can also misrank two forms, as r²SCAN puts rutile above anatase, and hcp Co above bcc.", "Without spin–orbit coupling, a narrow gap in r²SCAN+rVV10 of a compound of Sb, Te, Hg or Tl can be too wide as well as too narrow."], "caution": "Some of these results are doubtful; see the notes after them.", "values": {"host_band_gap_eV": 0.73, "stable_charges": [0, -1], "further_charges_may_be_stable": true, "transition_levels": [{"charges": "0/-1", "above_valence_band_eV": null, "below_conduction_band_eV": null}]}, "structure": {"cell": {"a": 4.172, "c": 10.81}, "sites": [["Ge", "3a", 0, 0, 0], ["Te", "3a", 0, 0, 0.4677]], "relaxed_in": "r²SCAN+rVV10", "starting_structure": "a calculated one from the Materials Project"}, "ground_state": {"method": "r²SCAN+rVV10", "program": "our DFT code", "energy_above_hull_meV_per_atom": 24, "magnetic_order": "none"}, "notes_on_the_results": {"notes": ["VASP then relaxed the perfect cell and three of the defect's structures in HSE06, on the same lattice but without dispersion forces. The perfect cell's atoms moved by up to 0.01 Å, which gained 0.02 eV, and the defect's structures were given the same moves beforehand. The valence-band top is the perfect cell's highest level, moved by HSE06's own step from its k-point to the true top, and the gap of 0.7 eV is HSE06's by our DFT code. These values leave out spin–orbit coupling, which narrows the ground state's gap by 0.08 eV. The step from the perfect cell's highest filled level to the valence-band top is 0.48 eV, by two HSE06 runs in our DFT code: the relaxed perfect supercell at its one k-point, and the crystal's own cell on a k-mesh, with its atoms given that part of the supercell's moves which keeps the crystal's symmetry. Having only one k-point shifts that level, usually downwards through the exact exchange, and counting the step from it cancels that error.", "A carrier is widely spread in the hybrid. In so small a cell its exchange with itself and the size correction then make its level too deep, so that isn't settled. In our tests such acceptors came out 0.15 to 0.35 eV deeper than measured.", "With r²SCAN+rVV10, VASP also relaxed the states that are stable or nearly so in a larger supercell, of 100 atoms whose images lie 14.0 Å apart, and corrected them likewise. That changed their energies by −0.02 eV at +1, +0.01 eV at 0 and +0.07 eV at −1. HSE06 wasn't run in that cell, and its energies at those charges are given the same changes.", "As the Fermi level rises through the gap, the defect's charge goes from 0 to −1. (0/−1) isn't settled, and came out 0.19 eV above the valence-band top and 0.54 eV below the conduction-band bottom. No positive state was found to be stable in the gap.", "Counting from the valence-band top, the study from r²SCAN+rVV10's energies, in the same gap, has (0/−1) at 0.09 eV.", "At a charge of −1, it has 6 Te at 3.06 to 3.21 Å, where Ge had 6 Te at 2.80 to 3.24 Å. At a charge of 0, with one unpaired electron and 30% of the atoms' spin on one In, it has 6 Te at 2.96 to 3.21 Å, where Ge had 6 Te at 2.80 to 3.24 Å.", "The defect's own relaxation in HSE06 gained 0.01 eV at 0 and 0.01 eV at −1. At a charge of 0 a carrier has a wide orbital, which in so small a cell gains up to 0.10 eV too much by exchange with itself, so it may be bound that much less.", "The following capture's numbers are only for information, and aren't settled, since its level isn't. At a charge of 0 the defect can capture an electron from the conduction-band bottom, which frees 0.54 eV. The atoms then move, by 2.3 amu^½ Å in mass-weighted distance, and give 0.10 eV to phonons, so the emission peaks at 0.44 eV. By the forces that set off that motion, the phonons' mean energy is 14 meV, and so the Huang–Rhys factor is 7.0. That makes the band 0.09 eV wide at half its height in the cold, and 0.17 eV at 300 K. The two states' parabolas cross 0.48 eV up, which is the classical barrier to capture without light. Any error in HSE06's gap passes into these energies.", "These further numbers aren't settled. A state at a charge of +1 isn't counted, since a carrier is held only weakly or loosely, and a distortion that wasn't calculated might trap it. If it is counted, then by HSE06's own states, at +1, 0 and −1, (+1/0) lies 0.11 eV above the valence-band top. The energy of so spread a hole depends on the cell. At its one k-point, the perfect crystal's highest filled level lies 0.48 eV below the valence-band top, and the hole gains up to 0.10 eV by exchange with itself.", "The functionals r²SCAN+rVV10, HSE06 and DD-RSH-CAM agree that this defect can turn negative (an acceptor level), and that it is stable at a charge of 0 and −1. A level counts here however deep it is, and needn't dope the crystal. Further charges may be stable in each. No level has a value in two of them. These results aren't independent: each hybrid starts from r²SCAN+rVV10's structures and spins and tries no other charge, and r²SCAN+rVV10 takes HSE06's band edges.", "The remaining notes are on the crystal's structure and ground state.", "The crystal lies 24 meV per atom above another structure of this formula, one from Alexandria in space group R-3m, whose strongest bonds, judged by their lengths, form layers."]}, "run_times": {"this_property": ["Our DFT code, r²SCAN single point, 2 runs (2 atoms): 4 s (9×9×9 k-mesh) and 7 s (196 k-points) on 4 vCPUs (Intel Xeon).", "Our DFT code, r²SCAN single point with band energies, 4 runs (2 atoms): from 4 s (432 k-points, bands at 45 k-points) to 12 s (432 k-points, bands at 249 k-points) on 4 vCPUs, summing to 24 s.", "Our DFT code, HSE06 single point with band energies (2 atoms, 7×7×7 k-mesh, bands at 8 k-points): 24 s on 16 vCPUs (AMD EPYC).", "Our DFT code, r²SCAN DFPT Γ-point phonons, permittivity and Born charges with their ground state (2 atoms, 9×9×9 k-mesh, 18×18×18 k-mesh for the density and further k-points of its own for the field's response): 2.0 min on 4 vCPUs (AMD EPYC).", "pydefect, finite-size charge corrections, 23 runs: 2 to 3 s each on 4 vCPUs, summing to 47 s.", "Our DFT code, HSE06 single point of the perfect supercell for the step to the valence-band top (50 atoms, 1 k-point): 28 s on 16 vCPUs (Intel Xeon).", "Our DFT code, HSE06 single point with band edges, on the relaxed atoms, for the step to the valence-band top (2 atoms, 448 k-points): 20 s on 16 vCPUs (Intel Xeon).", "Our DFT code, HSE06 single point with band edges for the step to the valence-band top (2 atoms, 448 k-points): 7 s on 16 vCPUs (Intel Xeon).", "Its runs, timed or not, include those on the perfect crystal, and the semilocal search for the defect's structures."]}}